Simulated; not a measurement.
{"formula": "NiIn", "space_group": "P6/mmm", "property": "shifts of the vibrations at Γ with pressure", "method": {"name": "harmonic modes at Γ, from force constants by perturbation theory in r²SCAN, in cells with 2% less and more volume, with the shape and atoms relaxed", "program": "The DFT code, with our own scripts for the modes and their slopes", "known_error": "In our only test on a metal, Sb, the slope was nearly twice the measured one, while in 14 insulators without moments, half of 62 measured slopes, all under 10 cm⁻¹ per GPa, were met within 0.4."}, "notes": ["A Grüneisen parameter is −d ln ν/d ln V, and a slope is that times the frequency over the bulk modulus, both at zero pressure and 0 K.", "In our tests, two codes' Grüneisen parameters differed by up to 0.15 for lines above 170 cm⁻¹, and mostly by up to 0.4 for those from 90 to 150, and none under 90 was compared. For a line near 90 cm⁻¹ that pressure softens fast, they were −5.9 and −4.4.", "The k-points can move a metal's low modes far: in our tests a denser mesh raised one by half in one metal, and made a large imaginary one real in another."], "caution": "Some of these results are doubtful; see the notes after them.", "values": {"highest_mode_slope_cm-1_per_GPa": 4.5, "highest_mode_gruneisen_parameter": 2.17, "least_gruneisen_parameter_of_modes_from_50_cm-1": -0.6, "modes": [{"frequency_cm-1": 77, "symmetry": "A2u", "allowed_in": "infrared", "gruneisen_parameter": -0.6, "slope_cm-1_per_GPa": -0.4, "kinetic_energy_and_motion": "In 90%"}, {"frequency_cm-1": 85, "symmetry": "E1u", "allowed_in": "infrared", "gruneisen_parameter": 0.9, "slope_cm-1_per_GPa": 0.7, "kinetic_energy_and_motion": "In 81%, Ni 19%"}, {"frequency_cm-1": 144, "symmetry": "E2g", "allowed_in": "Raman", "gruneisen_parameter": 1.8, "slope_cm-1_per_GPa": 2.2, "kinetic_energy_and_motion": "In 100%"}, {"frequency_cm-1": 162, "symmetry": "B1g", "allowed_in": "neither Raman nor infrared", "gruneisen_parameter": 2.1, "slope_cm-1_per_GPa": 2.9, "kinetic_energy_and_motion": "In 100%"}, {"frequency_cm-1": 167, "symmetry": "E1u", "allowed_in": "infrared", "gruneisen_parameter": 2.0, "slope_cm-1_per_GPa": 2.9, "kinetic_energy_and_motion": "Ni 74%, In 26%"}, {"frequency_cm-1": 179, "symmetry": "B1u", "allowed_in": "neither Raman nor infrared", "gruneisen_parameter": 1.6, "slope_cm-1_per_GPa": 2.4, "kinetic_energy_and_motion": "Ni 100%"}, {"frequency_cm-1": 185, "symmetry": "E2u", "allowed_in": "neither Raman nor infrared", "gruneisen_parameter": 2.04, "slope_cm-1_per_GPa": 3.2, "kinetic_energy_and_motion": "Ni 100%"}, {"frequency_cm-1": 229, "symmetry": "B2u", "allowed_in": "neither Raman nor infrared", "gruneisen_parameter": 2.65, "slope_cm-1_per_GPa": 5.2, "kinetic_energy_and_motion": "Ni 100%"}, {"frequency_cm-1": 243, "symmetry": "E1u", "allowed_in": "infrared", "gruneisen_parameter": 2.26, "slope_cm-1_per_GPa": 4.7, "kinetic_energy_and_motion": "Ni 73%, In 27%"}, {"frequency_cm-1": 245, "symmetry": "A2u", "allowed_in": "infrared", "gruneisen_parameter": 2.17, "slope_cm-1_per_GPa": 4.5, "kinetic_energy_and_motion": "Ni 56%, In 44%"}], "bulk_modulus_GPa": 117, "percent_change_of_axes_for_1_percent_of_volume": {"a": 0.33, "c": 0.33}}, "structure": {"cell": {"a": 5.222, "c": 4.323}, "sites": [["Ni", "3f", 0.5, 0, 0], ["In", "1a", 0, 0, 0], ["In", "2d", "1/3", "2/3", 0.5]], "relaxed_in": "r²SCAN", "starting_structure": "a calculated one from the Materials Project"}, "ground_state": {"method": "r²SCAN", "program": "dft", "energy_above_hull_meV_per_atom": 0, "magnetic_order": "none"}, "notes_on_the_results": {"notes": ["If it's really a metal, free electrons largely hide the infrared lines.", "A separate calculation of its harmonic spectrum, by frozen waves, found no imaginary mode at its own wavevectors.", "The remaining notes are on the crystal's structure and ground state.", "Learned potentials relaxed some other structures of this formula and put them higher, and DFT didn't calculate them, so one may still be lower."]}, "run_times": {"this_property": ["r²SCAN relaxation in a fixed cell, 5 runs (6 atoms, 1,200 k-points, 1 step): 7 to 10 s each on 16 vCPUs (AMD EPYC), summing to 42 s.", "r²SCAN DFPT Γ-point phonons with their ground state, 3 runs (6 atoms, 1,200 k-points): 6.4 to 7.3 min each on 16 vCPUs, summing to 20 min.", "Together these used 5.6 vCPU-hours."]}}